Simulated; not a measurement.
{"formula": "Ca2CeHfN4", "space_group": "P2/m", "property": "band gap", "method": {"name": "HSE06, without phonons or spin–orbit coupling, but for the values that name the coupling", "program": "dft", "known_error": "In our three tests on gaps that end in an empty f level, HSE06 without spin–orbit coupling lay 0 to 1.1 eV above the measured optical gap."}, "notes": ["The change that spin–orbit coupling makes to the gap is from HSE06 made self-consistent with it.", "Coordinates of k are in the reciprocal axes of the conventional cell."], "values": {"band_gap_eV": 1.77, "gap_type": "indirect", "valence_top_at": "zone-boundary point k = (0.5, 0.5, −0.5)", "conduction_bottom_at": "Γ", "least_direct_gap_eV": 1.82, "least_direct_gap_at": "zone-boundary point k = (0.5, 0.5, −0.5)", "band_gap_with_spin_orbit_eV": 1.74, "least_direct_gap_with_spin_orbit_eV": 1.79}, "structure": {"cell": {"a": 5.942, "b": 3.415, "c": 5.965, "beta": 109.24}, "sites": [["Ca", "1a", 0, 0, 0], ["Ca", "1e", 0.5, 0.5, 0], ["Ce", "1f", 0, 0.5, 0.5], ["Hf", "1g", 0.5, 0, 0.5], ["N", "2m", 0.2568, 0, 0.7171], ["N", "2n", 0.2724, 0.5, 0.2834]], "relaxed_in": "r²SCAN", "starting_structure": "a calculated one from the Alexandria database"}, "ground_state": {"method": "r²SCAN", "program": "dft", "energy_above_hull_meV_per_atom": 33, "band_gap_eV": 1.12, "band_gap_with_spin_orbit_eV": 1.1, "magnetic_order": "none"}, "run_times": {"this_property": ["HSE06 single point with band energies, 2 runs (8 atoms, bands at 1 k-point): 10 s (45 k-points) and 2.1 min (128 k-points) on 16 vCPUs.", "HSE06+SOC single point with band energies (8 atoms, 45 k-points, bands at 1 k-point): 59 s on 16 vCPUs (AMD EPYC).", "Together these used 52 vCPU-minutes."]}}